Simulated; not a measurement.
{"formula": "SnTe", "space_group": "Fm-3m", "property": "the electronic and static permittivities, Born charges and optical vibrations at Γ", "method": {"name": "the dielectric response, starting from the crystal as relaxed in r²SCAN+D4", "program": "our DFT code", "as_run": ["Our DFT code calculated the response to a field by perturbation theory in r²SCAN, and the vibrations at Γ from displacements in r²SCAN+D4, for the relaxed crystal."], "in_general": "Perturbation theory gives the electronic permittivity and, except in most magnets, the Born charges. Where it can't take the ground state's functional, another stands in. Harmonic vibrations give the ions' part. Against measurements, r²SCAN's electronic permittivity was typically 5% off (HSE06's 2%), at worst 31% high or 66% low, and the top frequency 3%. Across 120 crystals, r²SCAN's static permittivity was typically 4% off below 20, and 21% above. Our DFT code gives the electrons' response and force constants. A repeat uses VASP. Our own scripts take slopes where runs give only forces or Berry phases, impose symmetry and sum rules, find the modes, and apply Gonze and Lee's formulas.", "caveats": ["In our tests r²SCAN's ε∞ was 7% above measurement in GaAs, but 29% in Cu₂O, whose band edge has d states."]}, "notes": ["Our DFT code calculated the response to a field by perturbation theory in r²SCAN, and the vibrations at Γ from displacements in r²SCAN+D4, for the relaxed crystal."], "caution": "Some of these results are doubtful; see the notes after them.", "structure": {"cell": {"a": 6.339}, "sites": [["Sn", "4a", 0, 0, 0], ["Te", "4b", 0.5, 0.5, 0.5]], "relaxed_in": "r²SCAN+D4", "starting_structure": "a measured one from the Crystallography Open Database"}, "values": {"electronic_permittivity": null, "static_permittivity": null, "refractive_index": null, "birefringence": null, "lowest_optical_vibration_at_Γ_in_cm⁻¹": null, "highest_vibration_at_Γ_without_the_longitudinal_shift_in_cm⁻¹": null, "highest_vibration_at_Γ_with_the_longitudinal_shift_in_cm⁻¹": null}, "notes_on_the_results": {"notes": ["This tool's values are printed only as calculated, and are too unsure to count as results. In r²SCAN+D4 the gap is only 0.09 eV, which is under the limit that we set for relying on the response to a field.", "Electronic permittivity ε∞, with the ions held: 56.65. Well below the gap and above the vibrations, the mean gives a refractive index of 7.526. In r²SCAN, whose gaps are usually too narrow, the least direct gap is only 0.09 eV, so the index and the figures that follow from it may be too large. In our tests r²SCAN's ε∞ was 7% above measurement in GaAs, but 29% in Cu₂O, whose band edge has d states.", "Born charges in e, as means over directions: Sn +7.79, Te −7.79.", "The static permittivity is too unsure to count as a result. A vibration at Γ is imaginary, at 43i cm⁻¹, so in r²SCAN+D4 the crystal would distort, unless zero-point motion or heat holds it. The ions' response holds only at a minimum. Moving the atoms along the vibration at 43i cm⁻¹ would lower the space group to I4mm, R3m or Imm2, or further, depending on how its components are combined. From the electrons and the real vibrations alone, the static permittivity would be 56.6.", "Optical vibrations at Γ, without the longitudinal shift, in cm⁻¹: 43i* (×3). Those marked * are infrared-active. With the field that a long polar wave brings, the highest frequency in any direction is 108 cm⁻¹."], "on_the_method": {"caveats": ["This tool's values are printed only as calculated, and are too unsure to count as results.", "In r²SCAN, whose gaps are usually too narrow, the least direct gap is only 0.09 eV, so the index and the figures that follow from it may be too large.", "The static permittivity is too unsure to count as a result. A vibration at Γ is imaginary, at 43i cm⁻¹, so in r²SCAN+D4 the crystal would distort, unless zero-point motion or heat holds it."]}}, "run_times": {"this_calculation": ["Our DFT code, r²SCAN+D4 finite-difference Γ-point phonons with their ground state (2 atoms, 9×9×9 k-mesh): 8 s on 4 vCPUs (Intel Xeon).", "Our DFT code, r²SCAN DFPT permittivity and Born charges with their ground state (2 atoms, 9×9×9 k-mesh, 16×16×16 non-uniform k-mesh for the field's response in a reduced basis): 1.9 min on 4 vCPUs (Intel Xeon).", "Together these used 8.2 vCPU-minutes."]}}